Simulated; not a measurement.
{"formula": "ScV2Ni9", "space_group": "P4/mmm", "property": "Bader charges", "method": {"name": "r²SCAN, with Bader's analysis of the density", "program": "our DFT code", "known_error": "In our tests on over 100 crystals, our DFT code's and VASP's mean charges of an element differed by 0.01 e in the median, and by about 0.3 e at most, in perchlorates, where our DFT code's match a calculation with all the electrons."}, "notes": ["Sites are numbered by element in the order of the structure's list, and are given only where an element's atoms differ by 0.05 e or more.", "A Bader charge is not an oxidation state: in a salt it's usually smaller, and in an alloy it also counts how the atoms share the space.", "Our own script averages the atoms' charges, and gives any maximum of the density on a bond between two like atoms of a non-metal or metalloid to those atoms.", "Electrons between the atoms, as in an electride, count as an atom's unless the density has a maximum there.", "The remaining notes are on the crystal's structure and ground state.", "r²SCAN can give a metal moments that are too large, or that the real one lacks, and can choose the wrong order."], "caution": "The crystal's structure or ground state is in some doubt; see the notes after the results.", "values": {"mean_charges_e": {"Sc": 1.5, "V": 1.15, "Ni": -0.42}, "charges_of_unlike_sites_e": {"Ni1": -0.55, "Ni2": -0.38, "Ni3": -0.36, "Ni4": -0.44}, "mean_basin_volumes_Å3": {"Sc": 9.2, "V": 9.2, "Ni": 12.1}}, "structure": {"cell": {"a": 3.566, "c": 10.742}, "sites": [["Sc", "1a", 0, 0, 0], ["V", "2g", 0, 0, 0.3351], ["Ni", "1c", 0.5, 0.5, 0], ["Ni", "2e", 0, 0.5, 0.5], ["Ni", "2h", 0.5, 0.5, 0.3394], ["Ni", "4i", 0, 0.5, 0.1795]], "relaxed_in": "r²SCAN", "starting_structure": "a calculated one from the Alexandria database"}, "ground_state": {"method": "r²SCAN", "program": "our DFT code", "energy_above_hull_meV_per_atom": 34, "magnetic_order": "antiferromagnetic", "kind_of_order_is_decided_in_this_method": false}, "notes_on_the_results": {"notes": ["The remaining notes are on the crystal's structure and ground state.", "The magnetic order is undecided, since the lowest states are too close to rank with confidence."]}, "run_times": {"this_property": ["Our DFT code, r²SCAN single point with Bader charges (24 atoms, 300 k-points, spin-polarised): 51 s on 16 vCPUs (AMD EPYC)."]}}